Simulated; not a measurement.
{"formula": "SrTi(PO4)2", "space_group": "C2/m", "property": "lattice thermal conductivity", "of": {"temperature_K": 300}, "method": {"name": "harmonic phonons by finite displacements in r²SCAN", "program": "Our DFT code for the forces and phonopy 4.13 for the interpolation, with our own scripts for the force constants and sums", "known_error": "In our tests of r²SCAN, 11 of 136 crystals with a measured structure had an imaginary mode, and in 7 crystals whose lowest mode was at 20i to 73i cm⁻¹, VASP's lay within 9 cm⁻¹ of it."}, "notes": ["Wavevectors q are in the reciprocal axes of the conventional cell.", "The remaining notes are on the crystal's structure and ground state.", "In a wide-gap oxide of Ti, V, Nb, Ta, Mo or W, the gap in r²SCAN is typically 0 to 15% below the measured edge of absorption, by our tests."], "caution": "Some of these results are doubtful; see the notes after them.", "values": {"conductivity_W_per_m_K": null}, "structure": {"cell": {"a": 8.115, "b": 5.209, "c": 7.36, "beta": 93.5}, "sites": [["Sr", "2a", 0, 0, 0], ["Ti", "2c", 0, 0, 0.5], ["P", "4i", 0.3653, 0, 0.7183], ["O", "4i", 0.228, 0, 0.5654], ["O", "4i", 0.3053, 0, 0.908], ["O", "8j", 0.0269, 0.2581, 0.308]], "relaxed_in": "r²SCAN", "starting_structure": "a calculated one from the Materials Project"}, "ground_state": {"method": "r²SCAN", "program": "our DFT code", "energy_above_hull_meV_per_atom": 0, "magnetic_order": "none"}, "notes_on_the_results": {"notes": ["No conductivity was calculated, since the Boltzmann equation needs every phonon to be real.", "There are imaginary modes at 3 of the 6 wavevectors that were calculated. The lowest calculated mode is 60i cm⁻¹ at q = (1, 0, 1/2). It has 63% of its kinetic energy on Sr and 36% on O, and moves the atoms mostly along b. Sr moves furthest. So the crystal would distort at 0 K, unless zero-point motion prevents it. Heat can make such a structure stable, which harmonic phonons can't show."]}, "run_times": {"this_property": ["Our DFT code, r²SCAN single point, 27 runs (12 atoms, 128 k-points): 14 to 29 s each on 4 vCPUs (AMD EPYC), summing to 11 min.", "Our DFT code, r²SCAN single point, 74 runs (24 atoms, 64 k-points): 9 to 19 s each on 16 vCPUs (AMD EPYC), summing to 17 min.", "Our DFT code, r²SCAN DFPT permittivity and Born charges with their ground state (12 atoms, 64 k-points, further k-points of its own for the field's response): 10 s on 16 vCPUs (AMD EPYC).", "phonopy, phonon spectrum and thermal properties from given force constants (12 atoms): 3 s on 4 vCPUs (AMD EPYC).", "phonopy, phonon density of states from given force constants (12 atoms): 3 s on 4 vCPUs (AMD EPYC).", "Together these used 5.2 vCPU-hours."]}}